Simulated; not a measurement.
{"formula": "Ba12Rh5Ag", "space_group": "C2/m", "property": "electric field gradients and quadrupole couplings", "method": {"name": "r²SCAN+rVV10", "program": "dft", "known_error": "In our tests on 74 crystals, 83 quadrupole couplings of various elements lay typically 10% from the measured ones, and within 25% four times in five, though small ones can be far off."}, "notes": ["The gradients are for atoms at rest. Vzz is the tensor's principal value of largest size. A coupling is the size of eQVzz/h, for the isotope's tabulated quadrupole moment Q (Stone, IAEA, INDC(NDS)-0833, 2021). A site's number counts its element's sites in the structure's order."], "caution": "Some of these results are doubtful; see the notes after them.", "values": {"sites": {"Ba1": {"Vzz_1e21_V_per_m2": 1.77, "asymmetry": 0.56, "Vzz_axis": "at 54° to its shortest bond (to Rh)", "isotope": "137Ba", "quadrupole_coupling_size_MHz": 10.1, "highest_NQR_line_MHz": 5.31}, "Ba2": {"Vzz_1e21_V_per_m2": 4.37, "asymmetry": 0.01, "Vzz_axis": "at 57° to its shortest bond (to Rh)", "isotope": "137Ba", "quadrupole_coupling_size_MHz": 24.9, "highest_NQR_line_MHz": 12.5}, "Ba3": {"Vzz_1e21_V_per_m2": 1.81, "asymmetry": 0.61, "Vzz_axis": "at 52° to its shortest bond (to Rh)", "isotope": "137Ba", "quadrupole_coupling_size_MHz": 10.3, "highest_NQR_line_MHz": 5.48}, "Ba4": {"Vzz_1e21_V_per_m2": 4.4, "asymmetry": 0.02, "Vzz_axis": "at 57° to its shortest bond (to Rh)", "isotope": "137Ba", "quadrupole_coupling_size_MHz": 25.1, "highest_NQR_line_MHz": 12.5}, "Rh1": {"Vzz_1e21_V_per_m2": -3.12, "asymmetry": 0.04}, "Rh2": {"Vzz_1e21_V_per_m2": -3.11, "asymmetry": 0.04}, "Rh3": {"Vzz_1e21_V_per_m2": -1.1, "asymmetry": 0.06}, "Ag": {"Vzz_1e21_V_per_m2": -4.19, "asymmetry": 0.04}}}, "structure": {"cell": {"a": 7.828, "b": 13.542, "c": 14.707, "beta": 100.41}, "sites": [["Ba", "4i", 0.1013, 0, 0.3827], ["Ba", "4i", 0.2983, 0, 0.8904], ["Ba", "8j", 0.14, 0.3203, 0.3828], ["Ba", "8j", 0.2047, 0.1656, 0.1088], ["Rh", "2a", 0, 0, 0], ["Rh", "4g", 0, 0.3346, 0], ["Rh", "4h", 0, 0.1665, 0.5], ["Ag", "2d", 0, 0.5, 0.5]], "relaxed_in": "r²SCAN+rVV10", "starting_structure": "a calculated one from the Alexandria database"}, "ground_state": {"method": "r²SCAN+rVV10", "program": "dft", "energy_above_hull_meV_per_atom": 40, "magnetic_order": "none"}, "notes_on_the_results": {"notes": ["At Rh1, Rh2, Rh3 and Ag, a coarser mesh of k-points may change the gradient by up to a quarter, or by 0.04 × 10²¹ V/m² where it is small."]}, "run_times": {"this_property": ["r²SCAN+rVV10 single point with electric field gradients, 2 runs (18 atoms): 41 s (135 k-points) and 61 s (288 k-points) on 16 vCPUs (Intel Xeon)."]}}